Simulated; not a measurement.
{"formula": "LaAuZn2In", "space_group": "I-4m2", "property": "orbital make-up of the electronic states", "method": {"name": "r²SCAN, with Löwdin's projections of the states", "program": "our DFT code", "known_error": "In our tests on 61 crystals, our DFT code and VASP agreed within 0.05 eV on a centre and 1 point on a share nine times in ten, but another choice of orbitals often changes a share by 10 to 60% of itself, and typically moves a centre by 0.1 eV, or by 0.3 for an early metal's d and 0.7 for a metal's p."}, "notes": ["Our DFT code projects the states on free atoms' orbitals, made orthogonal by Löwdin's method, and our own script averages over energy, so counts and shares are approximate.", "A shell's centre is the mean energy of the middle 80% of its filled states, over all its element's atoms, and its marks are the means around their 10% and 90% points. Its count includes its share of the bonds, so a formally empty shell has one too.", "In our tests against measurement (in arXiv:1505.05245 and arXiv:2007.11150), r²SCAN put the d states of Zn and Cd 1.6 to 3.2 eV too high.", "Energies are from the Fermi level, and states are counted down to −12 eV, or −17 for La 5d, Zn 3d, In 5s and In 5p. A shell may have gaps between its marks, so its centre is a mean and needn't be a level. Weight in a distant band can pull a mark far out, and the centre too.", "Densities of states are of both spins, and are converged to about 5%, except beside narrow peaks and in dips. Those at the Fermi level are averaged over about 0.1 eV, so beside a steep edge they take in its tail.", "The rest of the states lies in shells that aren't named, such as most elements' outer s, or in no orbital, as between the atoms. Most metals' empty p shells aren't projected on, so their neighbours' counts and shares take in part of that weight.", "The d shell of La is wide enough to take in part of the neighbours' states, so its weight in the filled states and at the Fermi level can be too high.", "The f shell of La is empty in the free atom, so its count is mixed in from other states, and its weight in the filled states and at the Fermi level depends much on the projection.", "These states are calculated without spin–orbit coupling, which would split Au 5d and In 5p."], "values": {"filled_shells": {"La 5d": {"electrons_per_atom": 2.4, "centre_eV": -1.98, "lower_mark_eV": -6.1, "upper_mark_eV": -0.2}, "La 4f": {"electrons_per_atom": 0.2, "centre_eV": -1.49, "lower_mark_eV": -5.1, "upper_mark_eV": -0.1}, "Au 5d": {"electrons_per_atom": 9.7, "centre_eV": -4.61, "lower_mark_eV": -5.9, "upper_mark_eV": -3.4}, "Zn 3d": {"electrons_per_atom": 9.9, "centre_eV": -7.38, "lower_mark_eV": -7.8, "upper_mark_eV": -7.0}, "In 5s": {"electrons_per_atom": 1.4, "centre_eV": -5.68, "lower_mark_eV": -8.4, "upper_mark_eV": -1.7}, "In 5p": {"electrons_per_atom": 2.8, "centre_eV": -2.64, "lower_mark_eV": -6.6, "upper_mark_eV": -0.4}}, "states_at_the_fermi_level_per_eV_per_atom": 0.68, "mean_states_per_eV_per_atom_in_ranges_from_the_fermi_level": {"−1.5 to 0 eV": 0.51, "−0.3 to 0 eV": 0.67, "0 to 0.3 eV": 0.57, "0 to 1.5 eV": 0.39}, "shares_at_the_fermi_level_percent": {"La 5d": 49, "In 5p": 19, "Au 5d": 3, "La 4f": 3, "In 5s": 1, "Zn 3d": 1, "the rest": 24}, "states_at_the_fermi_level_per_eV_per_atom_of_its_element": {"La 5d": 1.68, "La 4f": 0.1, "Au 5d": 0.12, "Zn 3d": 0.016, "In 5s": 0.037, "In 5p": 0.64}}, "structure": {"cell": {"a": 4.401, "c": 11.053}, "sites": [["La", "2a", 0, 0, 0], ["Au", "2c", 0, 0.5, 0.25], ["Zn", "4e", 0, 0, 0.3896], ["In", "2d", 0, 0.5, 0.75]], "relaxed_in": "r²SCAN", "starting_structure": "a calculated one from the Open Quantum Materials Database"}, "ground_state": {"method": "r²SCAN", "program": "our DFT code", "energy_above_hull_meV_per_atom": 50, "magnetic_order": "none"}, "notes_on_the_results": {"notes": ["Within 1.5 eV of the Fermi level the density of states, per eV and atom and averaged over about 0.1 eV, is highest (0.71) at −0.05 eV. It stays above half of that from −0.88 to +0.58 eV. Within 1.5 eV of the Fermi level it is lowest (0.26) at +1.05 eV."]}, "run_times": {"this_property": ["Our DFT code, r²SCAN single point with density of states (5 atoms, 9×9×9 k-mesh, 16×16×16 k-mesh for the density of states): 59 s on 4 vCPUs (AMD EPYC)."]}}